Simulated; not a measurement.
{"formula": "Ti2InC", "space_group": "P6_3/mmc", "property": "the elastic constants, and the bulk, shear and Young's moduli", "method": {"name": "small strains, starting from the crystal as relaxed in rVV10", "program": "VASP 6.6.1", "run_in": "rVV10", "as_run": ["VASP strained the relaxed crystal, in rVV10."], "in_general": "The cell is strained slightly along each independent direction, its atoms are relaxed, and the elastic constants are read from the stresses, in the ground state's own method and magnetic order. The moduli are Hill's means for a dense polycrystal at 0 K. They say how a perfect crystal gives at first, and nothing of when it yields or breaks. Our DFT code, VASP or ABINIT gives the forces and stresses, and our own scripts fit the constants to them. Outside our DFT code they also relax the atoms, and they correct VASP's stress for its cutoff."}, "notes": ["VASP strained the relaxed crystal, in rVV10."], "structure": {"cell": {"a": 3.16, "c": 14.219}, "sites": [["Ti", "4f", "1/3", "2/3", 0.5785], ["In", "2c", "1/3", "2/3", 0.25], ["C", "2a", 0, 0, 0]], "relaxed_in": "rVV10", "starting_structure": "a calculated one from the Materials Project"}, "values": {"bulk_modulus_in_GPa": 127, "shear_modulus_in_GPa": 96, "Young's_modulus_in_GPa": 229}, "notes_on_the_results": {"notes": ["Elastic constants in GPa (atoms relaxed under strains of about 2%, x along a and y in the plane of a and b): C₁₁ = 276, C₁₂ = 65.2, C₁₃ = 54.6, C₃₃ = 242, C₄₄ = 84.1.", "A polycrystal, by Hill's mean: bulk modulus 127 GPa, shear modulus 95.5 GPa, Young's modulus 229 GPa, Poisson's ratio 0.20."]}, "run_times": {"this_calculation": ["The learned potential PET-OMat, finite-difference Hessian to precondition DFT's relaxation, 4 runs (8 atoms): 10 to 13 s each on 4 vCPUs (AMD EPYC), summing to 45 s.", "VASP, rVV10 relaxation in a fixed cell for the elastic constants, 4 runs (8 atoms, 2,205 k-points, 3 steps): 9.7 to 46 min each on 16 vCPUs, summing to 1.8 h.", "Together these used 30 vCPU-hours."]}}